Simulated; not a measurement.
{"formula": "BaTa6O16", "space_group": "Amm2", "property": "Seebeck coefficient against doping and temperature", "of": {"carriers": "holes"}, "method": {"name": "Boltzmann equation at a constant relaxation time, on HSE06's bands with spin–orbit coupling, as our own script fitted them to its levels and r²SCAN's", "program": "The DFT code and BoltzTraP2 26.3.1", "known_error": "In our only tests with gaps over 1 eV in r²SCAN, on three oxides and TiCoSb, whose gaps reach 2.2 eV, it fell short of all 14 measured coefficients, typically by a third. Our checks add no k-points between the lines that a note describes, so a value can occasionally be off by several times what they show, above all where many bands cross near an edge, as in a supercell."}, "notes": ["Each mass is that of one parabolic band with as many holes and the same conductivity or Seebeck coefficient.", "The values without an axis are for grains of all orientations side by side.", "While one sign of carrier conducts, the coefficient depends on how the relaxation time changes with energy, and not on its length. The second set of values has scattering in proportion to the density of states, which in doped crystals missed measurements by more, nearly always falling short, and sometimes had the wrong sign.", "Doping only moves the Fermi level in the static crystal's bands, which is crude at 10²¹ per cm³. Phonon drag and polarons are left out, and whether the crystal can be so doped or so heated isn't calculated.", "The remaining notes are on the crystal's structure and ground state.", "The gap in r²SCAN is typically 20 to 30% too narrow, by our tests."], "caution": "Some of these results are doubtful; see the notes after them.", "values": {"net_doping_per_cm3": [1e+18, 1e+19, 1e+20, 1e+21], "seebeck_coefficient_microvolt_per_K": {"300 K": [628, 430, 235, 60], "600 K": [698, 500, 302, 118], "900 K": [745, 547, 349, 163]}, "seebeck_coefficient_with_scattering_by_density_of_states_microvolt_per_K": {"300 K": [597, 399, 210, 71], "600 K": [682, 484, 288, 99], "900 K": [718, 520, 322, 126]}, "seebeck_coefficient_by_axis_microvolt_per_K": {"a": {"300 K": [642, 444, 249, 72], "600 K": [713, 515, 317, 128], "900 K": [758, 560, 362, 172]}, "b": {"300 K": [641, 443, 245, 30], "600 K": [679, 480, 280, 72], "900 K": [709, 510, 311, 116]}, "c": {"300 K": [593, 394, 196, 6], "600 K": [649, 451, 252, 75], "900 K": [693, 495, 297, 117]}}, "conductivity_over_relaxation_time_1e18_per_ohm_m_s": {"300 K": [0.011, 0.11, 1.1, 9.1], "600 K": [0.0099, 0.099, 0.98, 8.8], "900 K": [0.0091, 0.091, 0.9, 8.5]}, "conductivity_over_relaxation_time_by_axis_1e18_per_ohm_m_s": {"a": {"300 K": [0.022, 0.22, 2.2, 22], "600 K": [0.022, 0.22, 2.2, 22], "900 K": [0.021, 0.21, 2.1, 21]}, "b": {"300 K": [0.0025, 0.025, 0.25, 2.0], "600 K": [0.0021, 0.021, 0.21, 1.6], "900 K": [0.0017, 0.017, 0.17, 1.3]}, "c": {"300 K": [0.0094, 0.094, 0.87, 3.6], "600 K": [0.0058, 0.058, 0.55, 3.2], "900 K": [0.0042, 0.042, 0.4, 2.9]}}, "fermi_level_below_the_valence_band_top_eV": {"300 K": [-0.13, -0.07, 0.0, 0.11], "600 K": [-0.31, -0.19, -0.07, 0.1], "900 K": [-0.5, -0.33, -0.14, 0.08]}, "conductivity_mass_in_electron_masses": {"300 K": [2.5, 2.5, 2.5, 3.1], "600 K": [2.8, 2.8, 2.9, 3.2], "900 K": [3.1, 3.1, 3.1, 3.3]}, "seebeck_mass_in_electron_masses": {"300 K": [2.8, 2.8, 2.8, 2.1], "600 K": [2.4, 2.4, 2.4, 2.2], "900 K": [2.3, 2.3, 2.3, 2.3]}, "highest_power_factor_over_relaxation_time_1e10_W_per_m_K2_s": {"300 K": 6.9, "600 K": 13, "900 K": 22}, "doping_at_that_power_factor_per_cm3": {"300 K": 2e+20, "600 K": 5e+20, "900 K": 1e+21}, "seebeck_coefficient_at_that_power_factor_microvolt_per_K": {"300 K": 167, "600 K": 169, "900 K": 163}, "gap_of_these_bands_eV": 3.72}, "structure": {"cell": {"a": 3.882, "b": 10.283, "c": 15.124}, "sites": [["Ba", "2a", 0, 0, -0.0001], ["Ta", "2b", 0.5, 0, 0.1943], ["Ta", "2b", 0.5, 0, 0.4074], ["Ta", "4e", 0.5, 0.1852, 0.5848], ["Ta", "4e", 0.5, 0.1858, 0.8334], ["O", "2a", 0, 0, 0.1856], ["O", "2a", 0, 0, 0.4032], ["O", "2b", 0.5, 0, 0.5427], ["O", "2b", 0.5, 0, 0.8777], ["O", "4d", 0, 0.1763, 0.8515], ["O", "4d", 0, 0.1908, 0.5812], ["O", "4e", 0.5, 0.1225, 0.2944], ["O", "4e", 0.5, 0.1269, 0.0951], ["O", "4e", 0.5, 0.1504, 0.7112], ["O", "4e", 0.5, 0.1983, 0.4473]], "relaxed_in": "r²SCAN", "starting_structure": "a calculated one from the Materials Project"}, "ground_state": {"method": "r²SCAN", "program": "dft", "energy_above_hull_meV_per_atom": 7, "magnetic_order": "none"}, "notes_on_the_results": {"notes": ["The bands are r²SCAN's, corrected by a fit to HSE06's own levels at 39 k-points. Near the edges the fit misses a point that is left out of it by about 4 meV, on average.", "The bands have a gap of 3.72 eV, against a gap of 2.73 eV in r²SCAN with spin–orbit coupling.", "Within 0.3 eV of their top, the valence bands have maxima at the zone-boundary point k = (0.5, 0, 1) (one valley) and at a point near k = (0.5, 0, 0.29) (2 valleys, 0.18 eV lower). Here k is in the reciprocal axes of the conventional cell. Valleys with a barrier of under 15 meV between them count as one. Where two bands cross, the interpolation can make the crossing look like a valley.", "The sums count the calculated bands' states within 1.2 eV of the band edges, with BoltzTraP2's limit on the Fermi function's argument (fd._FD_XMAX) set to 60. For the second set, our script finds the mean squared velocity at each energy in bins of 0.005 meV, on up to eight randomly shifted k-meshes.", "BoltzTraP2 interpolated the bands from 939 k-points that symmetry leaves distinct, and misses further points near the edges by about 1 meV. The crystal's lattice planes lie up to 8.5 Å apart, so each k-point near a band edge was put on a line of 16 across the zone, at right angles to those planes. As a check, the sums were repeated with lines of half as many, with other random shifts. That changes the given tables of Seebeck coefficients and conductivities by 3% or less, with a coefficient's size taken as at least 86 μV/K and at most 500.", "The highest power factor is sought among the dopings of 10¹⁷ to 10²¹ per cm³ that give the coefficient the carriers' own sign, and leave the Fermi level within 0.5 eV of the gap. At 900 K it is still rising at one of those limits."]}, "run_times": {"this_property": ["r²SCAN+SOC single point with band energies, 16 runs (23 atoms, 40 k-points): from 37 s (bands at 9 k-points) to 9.1 min (bands at 73 k-points) on 16 vCPUs, summing to 43 min.", "Gaussian-process model of a hybrid's correction to the bands, 3 runs: 2 s each on 4 vCPUs (AMD EPYC), summing to 6 s.", "HSE06+SOC single point with band energies, 4 runs (23 atoms, 20 k-points, light settings): from 3.0 min (bands at 6 k-points) to 3.6 min (bands at 9 k-points) on 32 vCPUs (AMD EPYC), summing to 13 min.", "BoltzTraP2, band interpolation and Boltzmann transport, 2 runs (23 atoms, 32 bands): 49 s (939 irreducible k-points) and 72 s (441 irreducible k-points) on 4 vCPUs (Intel Xeon).", "BoltzTraP2, band interpolation and search for valleys (23 atoms, 32 bands, 287 irreducible k-points): 5 s on 4 vCPUs (Intel Xeon).", "Together these used 18 vCPU-hours."]}}